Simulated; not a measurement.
{"material": "HfO2 with Sr on 3.12% of the cation sites and compensating vacancies on 1.56% of the O sites, as a (111) film at -2% biaxial strain", "wanted": "its permittivity, stiffness and piezoelectric constants", "series": ["Fluorite oxides with 1 Sr on cation sites and 1 anion vacancy, in a cell of 32 formula units, as a (111) film at -2% strain: the host changes", "HfO2 with 1 Sr on cation sites and 1 anion vacancy, in a cell of 32 formula units, as a (111) film: the strain changes", "HfO2 with 1 X on cation sites and 1 anion vacancy, in a cell of 32 formula units, as a (111) film at -2% strain: the element X changes", "HfO2 with n Sr on cation sites and n anion vacancies, in a cell of 32 formula units, as a (111) film at -2% strain: the number n changes"], "method": "Plane-wave PAW DFT in our DFT code, at 0 K, in a neutral periodic cell of 32 formula units, Hf31SrO63, with a smooth cutoff centred at 570 eV (510 in HSE06). Structures were searched with the learned potential PET-MAD, and relaxed on the forces of r²SCAN+rVV10. The cations are in one fixed quasi-random arrangement. Vacancies and guest anions are on the lowest sites that a search of each stress-free phase found. The search for the tetragonal phase leans against forms in which Hf and Zr lose their eighth bond, so such a form can lie lower. The film is a bulk cell with no surfaces, whose plane is held at this strain from the same composition's stress-free polar phase (positive is tensile). It can stretch and shear out of that plane. The other phases are clamped to that plane, each in the lowest of the orientations that fit it best. One that wasn't found may last in an orientation that fits less well. Values in r²SCAN, PBEsol and LDA are each relaxed again in that functional, on its own lattice. Gaps are between the last filled and the first empty level on four k-points that include Γ, after a search for lower electronic states, and HSE06's are on the r²SCAN+rVV10 structures. Optical permittivities and Born charges are by perturbation theory, on k-points that our DFT code refines. The ions' harmonic response, the stiffness and the Berry phases are by finite differences on the k-point (¼, ¼, ¼).", "definitions": "Permittivities are relative and at fixed strain, stiffnesses are at fixed field, and piezoelectric constants are the proper ones. All are those of one domain, with no part from moving walls, hopping defects or a change of phase. Axes 1, 2 and 3 are x, y and z, which lie along or near each cell's a, b and c. In the polar phase a is the long axis, and c points along the polarisation as counted from the fluorite structure. The tetragonal phase has a cell like the fluorite's, and its fourfold axis is that of its largest shift, which is usually a. d33f is along the normal of the film, with the plane across it clamped. A mean is a third of the trace. Stiffnesses are the slopes of the stress in the strained state, and C13 is that of σ3. The effective polar frequency is that at which one vibration with all the Born charges' strength would give the ions' part of the permittivity. The shifts are means along axis 3, for a field or a strain along it, and linearity is tested only there. Coordinations are Hoppe's effective ones.", "known_errors": ["Mean errors of r²SCAN+rVV10 against measurements at room temperature, with marks that were set beforehand: monoclinic and polar fluorites' static permittivity, 17% on 4 values (mark 25%); bulk yttria-stabilised zirconia's static permittivity, 21% on 4 values (mark 20%) and 44% on 1 change with doping, which misses; doped tetragonal and cubic films' static permittivity, 41% on 6 values (mark 25%), which misses; yttria-stabilised zirconia's optical permittivity, 9% on 1 value (mark 10%).", "For HfO2 and its alloys alone, the sizes were off by these amounts: static permittivity −31 to +145% (8 values).", "For ZrO2 and its alloys alone, the sizes were off by these amounts: static permittivity −11 to +27% (6 values); optical permittivity +9% (1 value).", "Laboratories differ by up to about half on these permittivities. Stiffnesses, piezoelectric constants, strained films and uncompensated vacancies weren't checked against measurements.", "Against denser k-meshes, in one or two doped cells, the semilocal permittivities, stiffnesses and e33 moved by 0.2% at most, and the shears' e by under 2%, but the one k-point splits tetragonal HfO2's two equal principal values by up to 6%.", "In 16 polar cells VASP, along our DFT code's patterns of shifts, differed on average by 2.9% in the ions' part of ε33, 3.7% in e33 and 0.6% in C33.", "In 3 doped hafnias, the standard deviation between two or three quasi-random arrangements was 0 to 2% in the monoclinic phase's mean static permittivity, 1 to 5% in the polar one's, 18 to 39% in the tetragonal one's and 7 to 43% in e33.", "In 5 doped zirconias, the standard deviation between two or three quasi-random arrangements was 0 to 1% in the monoclinic phase's mean static permittivity, 1 to 10% in the polar one's, 2 to 7% in the tetragonal one's and 3 to 32% in e33."], "phases": {"polar orthorhombic (Pca2₁)": {"mean_static_permittivity": {"r²SCAN+rVV10": 20.1, "r²SCAN": 20.7, "PBEsol": 21.4, "LDA": 20.4}, "static_permittivity_normal_to_the_film": {"r²SCAN+rVV10": 21.7, "r²SCAN": 22.6, "PBEsol": 23.2, "LDA": 21.9}, "static_permittivity_11_22_33": {"r²SCAN+rVV10": [18.0, 20.8, 21.5], "r²SCAN": [18.5, 21.6, 22.0], "PBEsol": [19.1, 22.6, 22.5], "LDA": [18.2, 21.5, 21.4]}, "mean_optical_permittivity": {"r²SCAN+rVV10": 4.7, "r²SCAN": 4.67, "PBEsol": 5.1, "LDA": 5.12}, "e33_C_per_m2": {"r²SCAN+rVV10": -1.85, "r²SCAN": -1.61, "PBEsol": -1.75, "LDA": -2.02}, "e31_C_per_m2": {"r²SCAN+rVV10": -1.2, "r²SCAN": -1.35, "PBEsol": -1.17, "LDA": -1.01}, "e32_C_per_m2": {"r²SCAN+rVV10": -1.7, "r²SCAN": -1.65, "PBEsol": -1.64, "LDA": -1.67}, "e15_C_per_m2": {"r²SCAN+rVV10": -0.14, "r²SCAN": -0.19, "PBEsol": -0.14, "LDA": -0.09}, "e24_C_per_m2": {"r²SCAN+rVV10": 0.6, "r²SCAN": 0.61, "PBEsol": 0.64, "LDA": 0.66}, "d33f_pm_per_V": {"r²SCAN+rVV10": -3.32, "r²SCAN": -3.69, "PBEsol": -3.49, "LDA": -3.08}, "C11_C22_C33_GPa": {"r²SCAN+rVV10": [435, 400, 386], "r²SCAN": [418, 402, 395], "PBEsol": [413, 383, 371], "LDA": [445, 399, 377]}, "C23_C13_C12_GPa": {"r²SCAN+rVV10": [133, 137, 175], "r²SCAN": [134, 131, 166], "PBEsol": [130, 134, 169], "LDA": [136, 148, 187]}, "C44_C55_C66_GPa": {"r²SCAN+rVV10": [98, 100, 136], "r²SCAN": [96, 94, 131], "PBEsol": [90, 92, 127], "LDA": [95, 101, 136]}, "gap_eV": {"r²SCAN+rVV10": 4.17, "r²SCAN": 4.23, "PBEsol": 3.69, "LDA": 3.64, "HSE06": 5.3}, "lattice_constants_A": {"r²SCAN+rVV10": [5.198, 4.986, 5.031], "r²SCAN": [5.213, 5.0, 5.05], "PBEsol": [5.195, 4.988, 5.033], "LDA": [5.15, 4.947, 4.986]}, "what_explains_them_in_r²SCAN+rVV10": {"angles_deg": [88.5, 88.6, 88.6], "volume_per_cation_site_A3": 32.57, "density_g_per_cm3": 10.561, "by_element": {"Sr": {"coordination": 6.2, "bond_A": 2.42, "bader_charge_e": 1.58, "mean_born_charge_e": 2.67, "shift_against_O_pm_per_MV_per_cm": 0.62, "shift_against_O_pm_per_percent_of_strain": -2.18}, "Hf": {"coordination": 6.7, "bond_A": 2.114, "bader_charge_e": 2.72, "mean_born_charge_e": 5.17, "shift_against_O_pm_per_MV_per_cm": 0.7, "shift_against_O_pm_per_percent_of_strain": -1.24}, "O": {"coordination": 3.4, "bond_A": 2.115, "bader_charge_e": -1.36, "mean_born_charge_e": -2.59}}, "mean_stress_in_the_plane_GPa": -8.5, "anions'_mean_polar_shift_A": 0.296, "vacancies'_and_guest_anions'_sites": [{"what": "anion vacancy", "bonded_sites": ["Hf", "Hf", "Sr"], "nearest_dopant_A": 2.0}], "effective_polar_frequency_per_cm": 319, "ions'_part_of_the_permittivity_33": {"linear": 16.9, "between fields of ±1 MV/cm": 16.9}, "with_the_ions_clamped": {"e33_C_per_m2": 0.57, "C33_GPa": 463}, "ions'_part_of_e33_C_per_m2": {"linear": -2.42, "between strains of ±0.5%": -2.42}}}, "tetragonal (P4₂/nmc)": {"not_found": "It relaxed to a structure nearer to the polar phase. It ended 0.11 Å rms from the pure polar phase, with 0 atoms over 0.7 Å from its sites, and 7% of the way to the antipolar phase."}, "monoclinic (P2₁/c)": {"orientation": "It has its long axis (when stress-free) at about 55° to the film's normal, its twofold axis at about 55° to the film's normal and the normal within its acute angle.", "mean_static_permittivity": {"r²SCAN+rVV10": 22.0, "r²SCAN": 21.3, "PBEsol": 22.3, "LDA": 22.6}, "static_permittivity_normal_to_the_film": {"r²SCAN+rVV10": 21.9, "r²SCAN": 20.9, "PBEsol": 22.0, "LDA": 23.0}, "static_permittivity's_principal_values": {"r²SCAN+rVV10": [16.0, 21.8, 28.4], "r²SCAN": [15.3, 21.0, 27.5], "PBEsol": [16.2, 22.1, 28.6], "LDA": [17.0, 22.0, 28.7]}, "mean_optical_permittivity": {"r²SCAN+rVV10": 4.53, "r²SCAN": 4.49, "PBEsol": 4.9, "LDA": 4.94}, "gap_eV": {"r²SCAN+rVV10": 4.51, "r²SCAN": 4.47, "PBEsol": 3.96, "LDA": 3.97, "HSE06": 5.64}, "lattice_constants_A": {"r²SCAN+rVV10": [5.037, 5.135, 5.34], "r²SCAN": [5.047, 5.153, 5.369], "PBEsol": [5.036, 5.139, 5.345], "LDA": [4.997, 5.091, 5.28]}, "what_explains_them_in_r²SCAN+rVV10": {"angles_deg": [83.7, 87.0, 88.8], "volume_per_cation_site_A3": 34.27, "density_g_per_cm3": 10.037, "by_element": {"Sr": {"coordination": 5.9, "bond_A": 2.401, "bader_charge_e": 1.59, "mean_born_charge_e": 2.69, "shift_against_O_pm_per_MV_per_cm": 0.7}, "Hf": {"coordination": 6.3, "bond_A": 2.107, "bader_charge_e": 2.72, "mean_born_charge_e": 5.14, "shift_against_O_pm_per_MV_per_cm": 0.49}, "O": {"coordination": 3.2, "bond_A": 2.113, "bader_charge_e": -1.36, "mean_born_charge_e": -2.57}}, "mean_stress_in_the_plane_GPa": -3.3, "vacancies'_and_guest_anions'_sites": [{"what": "anion vacancy", "bonded_sites": ["Hf", "Hf", "Sr"], "nearest_dopant_A": 2.1}], "effective_polar_frequency_per_cm": 292, "ions'_part_of_the_permittivity_33": {"linear": 12.1, "between fields of ±1 MV/cm": 12.2}}}}, "changes": {"from": "HfO2 with Sr on 3.12% of the cation sites and compensating vacancies on 1.56% of the O sites, as a (111) film at 0% biaxial strain", "the polar phase's static permittivity normal to the film": {"r²SCAN+rVV10": 0.3, "r²SCAN": 0.5, "PBEsol": 0.5, "LDA": 0.4, "methods_agree_on_the_sign": "yes"}, "the polar phase's e33, in C/m²": {"r²SCAN+rVV10": -0.45, "r²SCAN": -0.34, "PBEsol": -0.43, "LDA": -0.55, "methods_agree_on_the_sign": "yes"}, "the polar phase's d33 with its plane clamped, in pm/V": {"r²SCAN+rVV10": -1.05, "r²SCAN": -1.12, "PBEsol": -1.23, "LDA": -1.2, "methods_agree_on_the_sign": "yes"}, "the monoclinic phase's static permittivity normal to the film, with its long axis (when stress-free) at about 55° to the film's normal, its twofold axis at about 55° to the film's normal and the normal within its acute angle": {"r²SCAN+rVV10": 1.4, "r²SCAN": 0.3, "PBEsol": 0.8, "LDA": 2.5, "methods_agree_on_the_sign": "yes", "note": "In at least one method the other case's monoclinic cell is far from its pure phase."}}, "r²SCAN+rVV10_structure_of_the_polar_phase": {"cell_A": [[10.395, 0.126, 0.131], [0.118, 9.97, 0.131], [0.118, 0.126, 10.061]], "fractional_positions": {"Sr": "0.9999 0.0168 0.0008", "Hf": "0.9814 0.9908 0.5010; 0.0136 0.7589 0.7548; 0.0141 0.7576 0.2503; 0.9848 0.4847 0.9978; 0.9822 0.4962 0.5021; 0.0147 0.2576 0.7422; 0.0124 0.2658 0.2711; 0.7662 0.9864 0.7471; 0.7655 0.9868 0.2469; 0.7371 0.7614 0.0023; 0.7325 0.7603 0.5004; 0.7656 0.4878 0.7506; 0.7646 0.4898 0.2473; 0.7285 0.2557 0.9990; 0.7279 0.2569 0.4986; 0.4812 0.9893 0.0004; 0.4810 0.9894 0.5005; 0.5175 0.7580 0.7522; 0.5166 0.7588 0.2521; 0.4890 0.4960 0.9983; 0.4839 0.4931 0.4978; 0.5177 0.2569 0.7484; 0.5154 0.2563 0.2503; 0.2626 0.9845 0.7536; 0.2633 0.9846 0.2535; 0.2321 0.7558 0.9998; 0.2296 0.7591 0.5018; 0.2656 0.4912 0.7455; 0.2654 0.4909 0.2469; 0.2521 0.2642 0.9898; 0.2358 0.2584 0.4966", "O": "0.8660 0.8497 0.8718; 0.8791 0.8482 0.6234; 0.8700 0.8545 0.3781; 0.8718 0.8373 0.1314; 0.9341 0.5803 0.8159; 0.8127 0.5878 0.5688; 0.9320 0.5838 0.3168; 0.8137 0.5787 0.0626; 0.8714 0.3434 0.8760; 0.8788 0.3530 0.6235; 0.8656 0.3547 0.3793; 0.8882 0.3414 0.1262; 0.9317 0.0845 0.7759; 0.8069 0.0810 0.5517; 0.9400 0.0835 0.2994; 0.7981 0.0884 0.0704; 0.6162 0.8953 0.8763; 0.6287 0.8949 0.6251; 0.6165 0.8938 0.3749; 0.6278 0.8964 0.1259; 0.6837 0.6590 0.8180; 0.5622 0.6616 0.5657; 0.6843 0.6587 0.3188; 0.5655 0.6610 0.0694; 0.6181 0.3946 0.8719; 0.6304 0.3953 0.6237; 0.6160 0.3941 0.3724; 0.6333 0.3929 0.1243; 0.6820 0.1588 0.8162; 0.5599 0.1593 0.5672; 0.6827 0.1606 0.3170; 0.5514 0.1633 0.0633; 0.3712 0.8519 0.8780; 0.3781 0.8515 0.6278; 0.3686 0.8505 0.3787; 0.3831 0.8528 0.1264; 0.4328 0.5882 0.8152; 0.3144 0.5873 0.5656; 0.4316 0.5851 0.3121; 0.3144 0.5821 0.0648; 0.3747 0.3577 0.8695; 0.3822 0.3513 0.6209; 0.3676 0.3535 0.3711; 0.3852 0.3543 0.1211; 0.4233 0.0925 0.8216; 0.3105 0.0872 0.5716; 0.4309 0.0856 0.3172; 0.2941 0.0839 0.0682; 0.1263 0.8813 0.8697; 0.1272 0.8976 0.6251; 0.1163 0.8942 0.3772; 0.1401 0.8785 0.1341; 0.1814 0.6535 0.8198; 0.0633 0.6603 0.5709; 0.1839 0.6578 0.3236; 0.0680 0.6449 0.0746; 0.1234 0.3911 0.8737; 0.1333 0.3929 0.6236; 0.1187 0.4006 0.3751; 0.1304 0.3608 0.1224; 0.1692 0.1506 0.8374; 0.0598 0.1689 0.5504; 0.1833 0.1604 0.3149"}}, "notes_on_the_results": {"doubts": ["In every method the monoclinic cell lies 34 to 44% of the way from the pure phase to the tetragonal phase, so its permittivity can be far from an undistorted one's."]}, "run_times": ["one phase's search with PET-MAD, and its r²SCAN+rVV10 relaxations in our DFT code, 6 runs (95 atoms): 542 to 3,605 s each on 4 vCPUs (AMD EPYC).", "one phase's r²SCAN+rVV10 relaxations in our DFT code as a clamped film, with starts and steps from PET-MAD, 3 runs (95 atoms): 207 to 552 s each on 8 vCPUs (AMD EPYC, Intel Xeon).", "r²SCAN+rVV10 relaxations and responses to fields and strains, for 2 phases, in our DFT code (95 atoms): 2,616 s on 16 vCPUs (AMD EPYC 9R45).", "the phases relaxed again in r²SCAN, in our DFT code, with steps from PET-MAD (95 atoms): 348 s on 8 vCPUs (Intel Xeon).", "r²SCAN relaxations and responses to fields and strains, for 2 phases, in our DFT code (95 atoms): 2,419 s on 8 vCPUs (AMD EPYC).", "the phases relaxed again in PBEsol, in our DFT code, with steps from PET-MAD (95 atoms): 224 s on 8 vCPUs (Intel Xeon).", "PBEsol relaxations and responses to fields and strains, for 2 phases, in our DFT code (95 atoms): 3,626 s on 8 vCPUs (Intel Xeon).", "the phases relaxed again in LDA, in our DFT code, with steps from PET-MAD (95 atoms): 215 s on 8 vCPUs (AMD EPYC 9755).", "LDA relaxations and responses to fields and strains, for 2 phases, in our DFT code (95 atoms): 2,649 s on 8 vCPUs (AMD EPYC).", "HSE06 single points in our DFT code, with a search for lower electronic states (95 atoms): 1,556 s on 16 vCPUs (Intel Xeon)."]}